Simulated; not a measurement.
{"formula": "Na3GaS3", "space_group": "P2_1/c", "property": "infrared spectrum", "method": {"name": "r²SCAN, from the harmonic vibrations at Γ and the Born charges", "program": "dft", "known_error": "In our tests of r²SCAN on 200 measured infrared and Raman lines of 41 crystals, half of the frequencies were within 1.6% and nine in ten within 7%, soft ones worst, but no intensity was compared with a measurement."}, "notes": ["By symmetry, the optical modes are 21Ag + 21Bg, seen in Raman spectra alone; and 20Au + 19Bu, seen in infrared spectra alone.", "Only a few kinds of bond are examined in naming a mode's motion, so it may also stretch others.", "The lines are at their harmonic, transverse frequencies. Stability away from Γ wasn't calculated. Intensities are areas, averaged over directions and for a mole of the formula as it's written. A relative one has the largest as 100, and is null where symmetry forbids the line. Brackets give the direction of the field that is absorbed. Only the main shares of the kinetic energy are given.", "The remaining notes are on the crystal's structure and ground state.", "The gap in r²SCAN is typically 20 to 30% too narrow, by our tests."], "values": {"infrared_active_lines": 39, "strongest_line_cm-1": 370, "its_intensity_km_per_mol": 300, "total_intensity_km_per_mol": 1721, "highest_polar_longitudinal_frequency_cm-1": 410, "lines": [{"frequency_cm-1": 52, "symmetry": "Ag", "relative_intensity": null, "raman_active": true, "kinetic_energy": "S 46%, Na 33%, Ga 21%", "motion": "turns Ga₂S₆ groups"}, {"frequency_cm-1": 53, "symmetry": "Bu (⊥ b)", "relative_intensity": 5, "raman_active": false, "kinetic_energy": "S 42%, Ga 33%, Na 25%", "motion": "shifts Ga₂S₆ groups"}, {"frequency_cm-1": 54, "symmetry": "Au (∥ b)", "relative_intensity": 0, "raman_active": false, "kinetic_energy": "S 61%, Ga 31%", "motion": "shifts Ga₂S₆ groups"}, {"frequency_cm-1": 62, "symmetry": "Bg", "relative_intensity": null, "raman_active": true, "kinetic_energy": "Na 50%, S 34%, Ga 17%"}, {"frequency_cm-1": 66, "symmetry": "Au (∥ b)", "relative_intensity": 0, "raman_active": false, "kinetic_energy": "S 49%, Na 44%"}, {"frequency_cm-1": 66, "symmetry": "Bg", "relative_intensity": null, "raman_active": true, "kinetic_energy": "S 88%", "motion": "turns Ga₂S₆ groups"}, {"frequency_cm-1": 66, "symmetry": "Ag", "relative_intensity": null, "raman_active": true, "kinetic_energy": "Na 44%, S 37%, Ga 19%"}, {"frequency_cm-1": 72, "symmetry": "Ag", "relative_intensity": null, "raman_active": true, "kinetic_energy": "S 78%", "motion": "turns Ga₂S₆ groups"}, {"frequency_cm-1": 72, "symmetry": "Bu (⊥ b)", "relative_intensity": 12, "raman_active": false, "kinetic_energy": "S 50%, Na 30%, Ga 20%"}, {"frequency_cm-1": 88, "symmetry": "Au (∥ b)", "relative_intensity": 0, "raman_active": false, "kinetic_energy": "Na 43%, S 30%, Ga 27%"}, {"frequency_cm-1": 91, "symmetry": "Bg", "relative_intensity": null, "raman_active": true, "kinetic_energy": "Ga 35%, Na 35%, S 30%"}, {"frequency_cm-1": 92, "symmetry": "Bu (⊥ b)", "relative_intensity": 14, "raman_active": false, "kinetic_energy": "Na 79%, S 19%"}, {"frequency_cm-1": 93, "symmetry": "Ag", "relative_intensity": null, "raman_active": true, "kinetic_energy": "Na 52%, S 28%, Ga 19%"}, {"frequency_cm-1": 99, "symmetry": "Au (∥ b)", "relative_intensity": 10, "raman_active": false, "kinetic_energy": "Na 77%"}, {"frequency_cm-1": 101, "symmetry": "Ag", "relative_intensity": null, "raman_active": true, "kinetic_energy": "Na 82%"}, {"frequency_cm-1": 102, "symmetry": "Bg", "relative_intensity": null, "raman_active": true, "kinetic_energy": "Na 80%, S 16%"}, {"frequency_cm-1": 102, "symmetry": "Au (∥ b)", "relative_intensity": 0, "raman_active": false, "kinetic_energy": "Na 53%, S 30%, Ga 18%"}, {"frequency_cm-1": 109, "symmetry": "Bu (⊥ b)", "relative_intensity": 3, "raman_active": false, "kinetic_energy": "Na 77%"}, {"frequency_cm-1": 111, "symmetry": "Bg", "relative_intensity": null, "raman_active": true, "kinetic_energy": "Na 70%, S 19%"}, {"frequency_cm-1": 114, "symmetry": "Au (∥ b)", "relative_intensity": 6, "raman_active": false, "kinetic_energy": "Na 61%, S 29%"}, {"frequency_cm-1": 116, "symmetry": "Ag", "relative_intensity": null, "raman_active": true, "kinetic_energy": "Na 69%, S 16%, Ga 15%"}, {"frequency_cm-1": 117, "symmetry": "Ag", "relative_intensity": null, "raman_active": true, "kinetic_energy": "Na 78%"}, {"frequency_cm-1": 117, "symmetry": "Bg", "relative_intensity": null, "raman_active": true, "kinetic_energy": "Na 57%, Ga 31%"}, {"frequency_cm-1": 120, "symmetry": "Au (∥ b)", "relative_intensity": 0, "raman_active": false, "kinetic_energy": "Na 86%"}, {"frequency_cm-1": 121, "symmetry": "Bu (⊥ b)", "relative_intensity": 2, "raman_active": false, "kinetic_energy": "Na 50%, S 43%"}, {"frequency_cm-1": 125, "symmetry": "Au (∥ b)", "relative_intensity": 0, "raman_active": false, "kinetic_energy": "Na 82%"}, {"frequency_cm-1": 128, "symmetry": "Bg", "relative_intensity": null, "raman_active": true, "kinetic_energy": "Na 57%, S 41%"}, {"frequency_cm-1": 128, "symmetry": "Ag", "relative_intensity": null, "raman_active": true, "kinetic_energy": "Na 70%, S 24%"}, {"frequency_cm-1": 129, "symmetry": "Bu (⊥ b)", "relative_intensity": 3, "raman_active": false, "kinetic_energy": "Na 84%"}, {"frequency_cm-1": 133, "symmetry": "Bg", "relative_intensity": null, "raman_active": true, "kinetic_energy": "S 35%, Na 35%, Ga 30%", "motion": "bends Ga₂S₆ groups"}, {"frequency_cm-1": 137, "symmetry": "Bu (⊥ b)", "relative_intensity": 4, "raman_active": false, "kinetic_energy": "Na 76%"}, {"frequency_cm-1": 137, "symmetry": "Au (∥ b)", "relative_intensity": 5, "raman_active": false, "kinetic_energy": "Na 62%, S 21%, Ga 16%"}, {"frequency_cm-1": 138, "symmetry": "Ag", "relative_intensity": null, "raman_active": true, "kinetic_energy": "Na 59%, S 22%, Ga 18%"}, {"frequency_cm-1": 145, "symmetry": "Bg", "relative_intensity": null, "raman_active": true, "kinetic_energy": "Na 64%, S 25%"}, {"frequency_cm-1": 147, "symmetry": "Ag", "relative_intensity": null, "raman_active": true, "kinetic_energy": "Na 57%, S 38%"}, {"frequency_cm-1": 153, "symmetry": "Bu (⊥ b)", "relative_intensity": 38, "raman_active": false, "kinetic_energy": "S 53%, Na 41%", "motion": "bends Ga₂S₆ groups"}, {"frequency_cm-1": 155, "symmetry": "Au (∥ b)", "relative_intensity": 2, "raman_active": false, "kinetic_energy": "Na 47%, S 46%"}, {"frequency_cm-1": 155, "symmetry": "Bu (⊥ b)", "relative_intensity": 31, "raman_active": false, "kinetic_energy": "Na 60%, S 37%"}, {"frequency_cm-1": 158, "symmetry": "Bg", "relative_intensity": null, "raman_active": true, "kinetic_energy": "Na 64%, S 23%"}, {"frequency_cm-1": 158, "symmetry": "Ag", "relative_intensity": null, "raman_active": true, "kinetic_energy": "Na 56%, S 41%"}, {"frequency_cm-1": 163, "symmetry": "Bg", "relative_intensity": null, "raman_active": true, "kinetic_energy": "Na 71%, S 23%"}, {"frequency_cm-1": 164, "symmetry": "Au (∥ b)", "relative_intensity": 0, "raman_active": false, "kinetic_energy": "Na 77%, S 19%"}, {"frequency_cm-1": 165, "symmetry": "Ag", "relative_intensity": null, "raman_active": true, "kinetic_energy": "Na 49%, S 42%"}, {"frequency_cm-1": 170, "symmetry": "Bg", "relative_intensity": null, "raman_active": true, "kinetic_energy": "Na 51%, S 42%"}, {"frequency_cm-1": 172, "symmetry": "Au (∥ b)", "relative_intensity": 0, "raman_active": false, "kinetic_energy": "Na 72%, S 21%"}, {"frequency_cm-1": 175, "symmetry": "Ag", "relative_intensity": null, "raman_active": true, "kinetic_energy": "Na 50%, S 30%, Ga 20%"}, {"frequency_cm-1": 177, "symmetry": "Bu (⊥ b)", "relative_intensity": 3, "raman_active": false, "kinetic_energy": "S 77%, Na 20%", "motion": "bends Ga₂S₆ groups"}, {"frequency_cm-1": 179, "symmetry": "Au (∥ b)", "relative_intensity": 23, "raman_active": false, "kinetic_energy": "S 62%, Na 32%", "motion": "bends Ga₂S₆ groups"}, {"frequency_cm-1": 179, "symmetry": "Bu (⊥ b)", "relative_intensity": 66, "raman_active": false, "kinetic_energy": "Na 76%, S 18%"}, {"frequency_cm-1": 182, "symmetry": "Bg", "relative_intensity": null, "raman_active": true, "kinetic_energy": "Na 49%, S 43%"}, {"frequency_cm-1": 184, "symmetry": "Ag", "relative_intensity": null, "raman_active": true, "kinetic_energy": "Na 46%, S 39%, Ga 15%"}, {"frequency_cm-1": 190, "symmetry": "Bu (⊥ b)", "relative_intensity": 19, "raman_active": false, "kinetic_energy": "Na 52%, S 39%"}, {"frequency_cm-1": 191, "symmetry": "Bg", "relative_intensity": null, "raman_active": true, "kinetic_energy": "S 53%, Na 38%"}, {"frequency_cm-1": 194, "symmetry": "Au (∥ b)", "relative_intensity": 28, "raman_active": false, "kinetic_energy": "S 52%, Na 38%", "motion": "bends Ga₂S₆ groups"}, {"frequency_cm-1": 196, "symmetry": "Ag", "relative_intensity": null, "raman_active": true, "kinetic_energy": "Na 61%, S 35%"}, {"frequency_cm-1": 202, "symmetry": "Bu (⊥ b)", "relative_intensity": 2, "raman_active": false, "kinetic_energy": "Na 72%, S 27%"}, {"frequency_cm-1": 202, "symmetry": "Bg", "relative_intensity": null, "raman_active": true, "kinetic_energy": "Na 63%, S 26%"}, {"frequency_cm-1": 204, "symmetry": "Ag", "relative_intensity": null, "raman_active": true, "kinetic_energy": "Na 48%, S 30%, Ga 23%"}, {"frequency_cm-1": 211, "symmetry": "Bu (⊥ b)", "relative_intensity": 0, "raman_active": false, "kinetic_energy": "Na 43%, S 38%, Ga 19%"}, {"frequency_cm-1": 213, "symmetry": "Au (∥ b)", "relative_intensity": 3, "raman_active": false, "kinetic_energy": "S 59%, Na 37%"}, {"frequency_cm-1": 217, "symmetry": "Bg", "relative_intensity": null, "raman_active": true, "kinetic_energy": "Na 68%, S 18%"}, {"frequency_cm-1": 221, "symmetry": "Bg", "relative_intensity": null, "raman_active": true, "kinetic_energy": "S 51%, Na 32%, Ga 16%"}, {"frequency_cm-1": 223, "symmetry": "Au (∥ b)", "relative_intensity": 27, "raman_active": false, "kinetic_energy": "S 50%, Na 45%"}, {"frequency_cm-1": 223, "symmetry": "Ag", "relative_intensity": null, "raman_active": true, "kinetic_energy": "S 51%, Na 27%, Ga 23%", "motion": "bends Ga₂S₆ groups"}, {"frequency_cm-1": 223, "symmetry": "Bu (⊥ b)", "relative_intensity": 3, "raman_active": false, "kinetic_energy": "S 56%, Na 41%"}, {"frequency_cm-1": 271, "symmetry": "Ag", "relative_intensity": null, "raman_active": true, "kinetic_energy": "S 87%", "motion": "stretches Ga–S antisymmetrically"}, {"frequency_cm-1": 272, "symmetry": "Bg", "relative_intensity": null, "raman_active": true, "kinetic_energy": "S 86%", "motion": "stretches Ga–S antisymmetrically"}, {"frequency_cm-1": 291, "symmetry": "Au (∥ b)", "relative_intensity": 48, "raman_active": false, "kinetic_energy": "S 69%, Ga 28%", "motion": "stretches Ga–S"}, {"frequency_cm-1": 297, "symmetry": "Bu (⊥ b)", "relative_intensity": 12, "raman_active": false, "kinetic_energy": "S 60%, Ga 29%", "motion": "stretches Ga–S"}, {"frequency_cm-1": 338, "symmetry": "Bu (⊥ b)", "relative_intensity": 51, "raman_active": false, "kinetic_energy": "S 67%, Ga 32%", "motion": "stretches Ga–S"}, {"frequency_cm-1": 351, "symmetry": "Au (∥ b)", "relative_intensity": 19, "raman_active": false, "kinetic_energy": "S 84%", "motion": "stretches Ga–S"}, {"frequency_cm-1": 357, "symmetry": "Bu (⊥ b)", "relative_intensity": 29, "raman_active": false, "kinetic_energy": "S 90%", "motion": "stretches Ga–S symmetrically"}, {"frequency_cm-1": 358, "symmetry": "Ag", "relative_intensity": null, "raman_active": true, "kinetic_energy": "S 96%", "motion": "stretches Ga–S symmetrically"}, {"frequency_cm-1": 359, "symmetry": "Au (∥ b)", "relative_intensity": 3, "raman_active": false, "kinetic_energy": "S 71%, Ga 28%", "motion": "stretches Ga–S"}, {"frequency_cm-1": 360, "symmetry": "Bg", "relative_intensity": null, "raman_active": true, "kinetic_energy": "S 94%", "motion": "stretches Ga–S symmetrically"}, {"frequency_cm-1": 370, "symmetry": "Bu (⊥ b)", "relative_intensity": 100, "raman_active": false, "kinetic_energy": "S 68%, Ga 31%", "motion": "stretches Ga–S antisymmetrically"}, {"frequency_cm-1": 371, "symmetry": "Ag", "relative_intensity": null, "raman_active": true, "kinetic_energy": "S 67%, Ga 32%", "motion": "stretches Ga–S antisymmetrically"}, {"frequency_cm-1": 376, "symmetry": "Ag", "relative_intensity": null, "raman_active": true, "kinetic_energy": "S 76%, Ga 24%", "motion": "stretches Ga–S symmetrically"}, {"frequency_cm-1": 379, "symmetry": "Bg", "relative_intensity": null, "raman_active": true, "kinetic_energy": "S 71%, Ga 28%", "motion": "stretches Ga–S"}, {"frequency_cm-1": 380, "symmetry": "Au (∥ b)", "relative_intensity": 1, "raman_active": false, "kinetic_energy": "S 68%, Ga 31%", "motion": "stretches Ga–S"}, {"frequency_cm-1": 393, "symmetry": "Bg", "relative_intensity": null, "raman_active": true, "kinetic_energy": "S 69%, Ga 28%", "motion": "stretches Ga–S"}]}, "structure": {"cell": {"a": 7.17, "b": 6.903, "c": 14.47, "beta": 118.94}, "sites": [["Na", "4e", 0.0672, 0.0365, 0.29], ["Na", "4e", 0.2722, 0.5044, 0.6104], ["Na", "4e", 0.3076, 0.0043, 0.6012], ["Ga", "4e", 0.332, 0.6416, 0.4168], ["S", "4e", 0.0491, 0.7447, 0.9258], ["S", "4e", 0.3431, 0.7417, 0.2725], ["S", "4e", 0.3538, 0.1969, 0.9302]], "relaxed_in": "r²SCAN", "starting_structure": "a calculated one from the Materials Project"}, "ground_state": {"method": "r²SCAN", "program": "dft", "energy_above_hull_meV_per_atom": 0, "magnetic_order": "none"}, "notes_on_the_results": {"notes": ["The Born charges, as means over directions and each element's atoms, are 1.13 for Na, 2.19 for Ga and −1.85 for S. A line's dipole needn't follow from the mean Born charges, since their principal values run from 0.81 to 1.34 for Na, from 1.47 to 2.81 for Ga and from −2.61 to −1.22 for S."]}, "run_times": {"this_property": ["r²SCAN DFPT Γ-point phonons, permittivity and Born charges with their ground state (28 atoms, 18 k-points, further k-points of its own for the field's response): 78 s on 16 vCPUs (AMD EPYC)."]}}